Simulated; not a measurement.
{"formula": "Ba3Sn2P4", "space_group": "P2_1/c", "property": "infrared spectrum", "method": {"name": "r²SCAN+rVV10, from the harmonic vibrations at Γ and the Born charges, with the response to a field in r²SCAN", "program": "dft", "known_error": "In our tests of r²SCAN on 200 measured infrared and Raman lines of 41 crystals, half of the frequencies were within 1.6% and nine in ten within 7%, soft ones worst, but no intensity was compared with a measurement."}, "notes": ["By symmetry, the optical modes are 27Ag + 27Bg, seen in Raman spectra alone; and 26Au + 25Bu, seen in infrared spectra alone.", "Only a few kinds of bond are examined in naming a mode's motion, so it may also stretch others.", "The lines are at their harmonic, transverse frequencies. Stability away from Γ wasn't calculated. Intensities are areas, averaged over directions and for a mole of the formula as it's written. A relative one has the largest as 100, and is null where symmetry forbids the line. Brackets give the direction of the field that is absorbed. Only the main shares of the kinetic energy are given.", "The values leave out spin–orbit coupling."], "caution": "The crystal's structure or ground state is in some doubt; see the notes after the results.", "values": {"infrared_active_lines": 51, "strongest_line_cm-1": 167, "its_intensity_km_per_mol": 634, "total_intensity_km_per_mol": 4645, "highest_polar_longitudinal_frequency_cm-1": 336, "lines": [{"frequency_cm-1": 35, "symmetry": "Au (∥ b)", "relative_intensity": 0, "raman_active": false, "kinetic_energy": "Sn 46%, Ba 40%", "motion": "shifts Sn₄P₈ groups"}, {"frequency_cm-1": 35, "symmetry": "Ag", "relative_intensity": null, "raman_active": true, "kinetic_energy": "Ba 73%"}, {"frequency_cm-1": 45, "symmetry": "Ag", "relative_intensity": null, "raman_active": true, "kinetic_energy": "Ba 71%, Sn 19%"}, {"frequency_cm-1": 49, "symmetry": "Au (∥ b)", "relative_intensity": 0, "raman_active": false, "kinetic_energy": "Ba 56%, Sn 33%"}, {"frequency_cm-1": 49, "symmetry": "Ag", "relative_intensity": null, "raman_active": true, "kinetic_energy": "Ba 67%, Sn 19%"}, {"frequency_cm-1": 50, "symmetry": "Bg", "relative_intensity": null, "raman_active": true, "kinetic_energy": "Ba 74%, Sn 16%"}, {"frequency_cm-1": 60, "symmetry": "Bg", "relative_intensity": null, "raman_active": true, "kinetic_energy": "Ba 68%, Sn 20%"}, {"frequency_cm-1": 61, "symmetry": "Bu (⊥ b)", "relative_intensity": 0, "raman_active": false, "kinetic_energy": "Ba 70%, Sn 20%"}, {"frequency_cm-1": 64, "symmetry": "Ag", "relative_intensity": null, "raman_active": true, "kinetic_energy": "Ba 81%"}, {"frequency_cm-1": 64, "symmetry": "Bu (⊥ b)", "relative_intensity": 0, "raman_active": false, "kinetic_energy": "Ba 64%, Sn 25%"}, {"frequency_cm-1": 65, "symmetry": "Au (∥ b)", "relative_intensity": 0, "raman_active": false, "kinetic_energy": "Ba 82%"}, {"frequency_cm-1": 66, "symmetry": "Bu (⊥ b)", "relative_intensity": 1, "raman_active": false, "kinetic_energy": "Ba 92%"}, {"frequency_cm-1": 66, "symmetry": "Bg", "relative_intensity": null, "raman_active": true, "kinetic_energy": "Ba 70%, Sn 25%"}, {"frequency_cm-1": 68, "symmetry": "Bg", "relative_intensity": null, "raman_active": true, "kinetic_energy": "Ba 88%"}, {"frequency_cm-1": 70, "symmetry": "Au (∥ b)", "relative_intensity": 0, "raman_active": false, "kinetic_energy": "Ba 54%, Sn 33%"}, {"frequency_cm-1": 71, "symmetry": "Bu (⊥ b)", "relative_intensity": 0, "raman_active": false, "kinetic_energy": "Ba 63%, Sn 31%"}, {"frequency_cm-1": 73, "symmetry": "Ag", "relative_intensity": null, "raman_active": true, "kinetic_energy": "Ba 89%"}, {"frequency_cm-1": 74, "symmetry": "Au (∥ b)", "relative_intensity": 1, "raman_active": false, "kinetic_energy": "Ba 68%, Sn 27%"}, {"frequency_cm-1": 74, "symmetry": "Bg", "relative_intensity": null, "raman_active": true, "kinetic_energy": "Ba 62%, Sn 34%"}, {"frequency_cm-1": 76, "symmetry": "Bu (⊥ b)", "relative_intensity": 0, "raman_active": false, "kinetic_energy": "Ba 76%, Sn 21%"}, {"frequency_cm-1": 76, "symmetry": "Au (∥ b)", "relative_intensity": 0, "raman_active": false, "kinetic_energy": "Ba 80%, Sn 17%"}, {"frequency_cm-1": 78, "symmetry": "Ag", "relative_intensity": null, "raman_active": true, "kinetic_energy": "Sn 55%, Ba 36%"}, {"frequency_cm-1": 78, "symmetry": "Ag", "relative_intensity": null, "raman_active": true, "kinetic_energy": "Ba 94%"}, {"frequency_cm-1": 79, "symmetry": "Bg", "relative_intensity": null, "raman_active": true, "kinetic_energy": "Ba 78%, Sn 16%"}, {"frequency_cm-1": 79, "symmetry": "Bu (⊥ b)", "relative_intensity": 4, "raman_active": false, "kinetic_energy": "Ba 59%, Sn 34%"}, {"frequency_cm-1": 79, "symmetry": "Bu (⊥ b)", "relative_intensity": 4, "raman_active": false, "kinetic_energy": "Ba 75%, Sn 21%"}, {"frequency_cm-1": 80, "symmetry": "Bg", "relative_intensity": null, "raman_active": true, "kinetic_energy": "Ba 85%"}, {"frequency_cm-1": 81, "symmetry": "Ag", "relative_intensity": null, "raman_active": true, "kinetic_energy": "Ba 78%, Sn 18%"}, {"frequency_cm-1": 81, "symmetry": "Au (∥ b)", "relative_intensity": 0, "raman_active": false, "kinetic_energy": "Ba 86%"}, {"frequency_cm-1": 83, "symmetry": "Ag", "relative_intensity": null, "raman_active": true, "kinetic_energy": "Ba 48%, Sn 45%"}, {"frequency_cm-1": 83, "symmetry": "Bg", "relative_intensity": null, "raman_active": true, "kinetic_energy": "Ba 63%, Sn 31%"}, {"frequency_cm-1": 83, "symmetry": "Bu (⊥ b)", "relative_intensity": 0, "raman_active": false, "kinetic_energy": "Ba 60%, Sn 35%"}, {"frequency_cm-1": 84, "symmetry": "Au (∥ b)", "relative_intensity": 0, "raman_active": false, "kinetic_energy": "Ba 86%"}, {"frequency_cm-1": 86, "symmetry": "Ag", "relative_intensity": null, "raman_active": true, "kinetic_energy": "Ba 66%, Sn 30%"}, {"frequency_cm-1": 87, "symmetry": "Bg", "relative_intensity": null, "raman_active": true, "kinetic_energy": "Sn 50%, Ba 39%", "motion": "bends Sn₄P₈ groups"}, {"frequency_cm-1": 88, "symmetry": "Au (∥ b)", "relative_intensity": 0, "raman_active": false, "kinetic_energy": "Ba 73%, Sn 18%"}, {"frequency_cm-1": 88, "symmetry": "Bu (⊥ b)", "relative_intensity": 4, "raman_active": false, "kinetic_energy": "Ba 51%, Sn 40%"}, {"frequency_cm-1": 91, "symmetry": "Bg", "relative_intensity": null, "raman_active": true, "kinetic_energy": "Ba 64%, Sn 28%"}, {"frequency_cm-1": 94, "symmetry": "Bg", "relative_intensity": null, "raman_active": true, "kinetic_energy": "Ba 57%, Sn 36%"}, {"frequency_cm-1": 94, "symmetry": "Bu (⊥ b)", "relative_intensity": 22, "raman_active": false, "kinetic_energy": "Ba 60%, Sn 31%"}, {"frequency_cm-1": 95, "symmetry": "Ag", "relative_intensity": null, "raman_active": true, "kinetic_energy": "Sn 61%, Ba 28%"}, {"frequency_cm-1": 99, "symmetry": "Au (∥ b)", "relative_intensity": 1, "raman_active": false, "kinetic_energy": "Sn 52%, Ba 37%", "motion": "bends Sn₄P₈ groups"}, {"frequency_cm-1": 105, "symmetry": "Bg", "relative_intensity": null, "raman_active": true, "kinetic_energy": "Sn 56%, Ba 33%", "motion": "bends Sn₄P₈ groups"}, {"frequency_cm-1": 110, "symmetry": "Au (∥ b)", "relative_intensity": 12, "raman_active": false, "kinetic_energy": "Ba 64%, Sn 30%"}, {"frequency_cm-1": 110, "symmetry": "Bg", "relative_intensity": null, "raman_active": true, "kinetic_energy": "Ba 54%, Sn 30%, P 16%"}, {"frequency_cm-1": 111, "symmetry": "Ag", "relative_intensity": null, "raman_active": true, "kinetic_energy": "Ba 52%, Sn 37%"}, {"frequency_cm-1": 112, "symmetry": "Bu (⊥ b)", "relative_intensity": 7, "raman_active": false, "kinetic_energy": "Ba 52%, Sn 36%"}, {"frequency_cm-1": 112, "symmetry": "Au (∥ b)", "relative_intensity": 0, "raman_active": false, "kinetic_energy": "Ba 67%, Sn 23%"}, {"frequency_cm-1": 114, "symmetry": "Ag", "relative_intensity": null, "raman_active": true, "kinetic_energy": "Ba 51%, Sn 41%"}, {"frequency_cm-1": 116, "symmetry": "Au (∥ b)", "relative_intensity": 0, "raman_active": false, "kinetic_energy": "Sn 68%, Ba 19%", "motion": "bends Sn₄P₈ groups"}, {"frequency_cm-1": 123, "symmetry": "Bu (⊥ b)", "relative_intensity": 6, "raman_active": false, "kinetic_energy": "Sn 52%, Ba 32%, P 16%", "motion": "bends Sn₄P₈ groups"}, {"frequency_cm-1": 130, "symmetry": "Bg", "relative_intensity": null, "raman_active": true, "kinetic_energy": "Sn 66%, Ba 19%", "motion": "bends Sn₄P₈ groups"}, {"frequency_cm-1": 131, "symmetry": "Ag", "relative_intensity": null, "raman_active": true, "kinetic_energy": "Sn 55%, Ba 29%, P 16%", "motion": "bends Sn₄P₈ groups"}, {"frequency_cm-1": 160, "symmetry": "Bu (⊥ b)", "relative_intensity": 14, "raman_active": false, "kinetic_energy": "P 60%, Sn 33%", "motion": "bends Sn₄P₈ groups"}, {"frequency_cm-1": 161, "symmetry": "Au (∥ b)", "relative_intensity": 0, "raman_active": false, "kinetic_energy": "P 57%, Sn 39%", "motion": "bends Sn₄P₈ groups"}, {"frequency_cm-1": 162, "symmetry": "Bg", "relative_intensity": null, "raman_active": true, "kinetic_energy": "P 81%", "motion": "bends Sn₄P₈ groups"}, {"frequency_cm-1": 163, "symmetry": "Ag", "relative_intensity": null, "raman_active": true, "kinetic_energy": "P 79%", "motion": "bends Sn₄P₈ groups"}, {"frequency_cm-1": 165, "symmetry": "Ag", "relative_intensity": null, "raman_active": true, "kinetic_energy": "P 79%", "motion": "bends Sn₄P₈ groups"}, {"frequency_cm-1": 167, "symmetry": "Au (∥ b)", "relative_intensity": 100, "raman_active": false, "kinetic_energy": "P 87%", "motion": "bends Sn₄P₈ groups"}, {"frequency_cm-1": 169, "symmetry": "Ag", "relative_intensity": null, "raman_active": true, "kinetic_energy": "P 63%, Sn 30%"}, {"frequency_cm-1": 170, "symmetry": "Bg", "relative_intensity": null, "raman_active": true, "kinetic_energy": "P 80%", "motion": "bends Sn₄P₈ groups"}, {"frequency_cm-1": 171, "symmetry": "Bu (⊥ b)", "relative_intensity": 24, "raman_active": false, "kinetic_energy": "P 69%, Sn 24%", "motion": "bends Sn₄P₈ groups"}, {"frequency_cm-1": 172, "symmetry": "Bu (⊥ b)", "relative_intensity": 7, "raman_active": false, "kinetic_energy": "P 87%", "motion": "bends Sn₄P₈ groups"}, {"frequency_cm-1": 172, "symmetry": "Au (∥ b)", "relative_intensity": 6, "raman_active": false, "kinetic_energy": "P 79%, Sn 17%", "motion": "bends Sn₄P₈ groups"}, {"frequency_cm-1": 175, "symmetry": "Bg", "relative_intensity": null, "raman_active": true, "kinetic_energy": "P 56%, Sn 38%", "motion": "bends Sn₄P₈ groups"}, {"frequency_cm-1": 177, "symmetry": "Au (∥ b)", "relative_intensity": 18, "raman_active": false, "kinetic_energy": "P 86%", "motion": "bends Sn₄P₈ groups"}, {"frequency_cm-1": 179, "symmetry": "Ag", "relative_intensity": null, "raman_active": true, "kinetic_energy": "P 88%"}, {"frequency_cm-1": 179, "symmetry": "Bg", "relative_intensity": null, "raman_active": true, "kinetic_energy": "P 90%", "motion": "turns Sn₄P₈ groups"}, {"frequency_cm-1": 181, "symmetry": "Bu (⊥ b)", "relative_intensity": 69, "raman_active": false, "kinetic_energy": "P 90%", "motion": "bends Sn₄P₈ groups"}, {"frequency_cm-1": 183, "symmetry": "Au (∥ b)", "relative_intensity": 5, "raman_active": false, "kinetic_energy": "P 85%", "motion": "bends Sn₄P₈ groups"}, {"frequency_cm-1": 184, "symmetry": "Ag", "relative_intensity": null, "raman_active": true, "kinetic_energy": "P 82%, Sn 16%", "motion": "bends Sn₄P₈ groups"}, {"frequency_cm-1": 187, "symmetry": "Bg", "relative_intensity": null, "raman_active": true, "kinetic_energy": "P 93%", "motion": "bends Sn₄P₈ groups"}, {"frequency_cm-1": 189, "symmetry": "Bu (⊥ b)", "relative_intensity": 34, "raman_active": false, "kinetic_energy": "P 88%", "motion": "bends Sn₄P₈ groups"}, {"frequency_cm-1": 195, "symmetry": "Au (∥ b)", "relative_intensity": 25, "raman_active": false, "kinetic_energy": "P 86%", "motion": "bends Sn₄P₈ groups"}, {"frequency_cm-1": 196, "symmetry": "Bg", "relative_intensity": null, "raman_active": true, "kinetic_energy": "P 69%, Sn 28%", "motion": "bends Sn₄P₈ groups"}, {"frequency_cm-1": 197, "symmetry": "Ag", "relative_intensity": null, "raman_active": true, "kinetic_energy": "P 82%, Sn 16%", "motion": "bends Sn₄P₈ groups"}, {"frequency_cm-1": 203, "symmetry": "Bu (⊥ b)", "relative_intensity": 16, "raman_active": false, "kinetic_energy": "P 85%", "motion": "bends Sn₄P₈ groups"}, {"frequency_cm-1": 203, "symmetry": "Au (∥ b)", "relative_intensity": 11, "raman_active": false, "kinetic_energy": "P 83%, Sn 16%", "motion": "bends Sn₄P₈ groups"}, {"frequency_cm-1": 208, "symmetry": "Ag", "relative_intensity": null, "raman_active": true, "kinetic_energy": "P 86%", "motion": "bends Sn₄P₈ groups"}, {"frequency_cm-1": 209, "symmetry": "Bu (⊥ b)", "relative_intensity": 5, "raman_active": false, "kinetic_energy": "P 81%, Sn 17%", "motion": "bends Sn₄P₈ groups"}, {"frequency_cm-1": 225, "symmetry": "Bg", "relative_intensity": null, "raman_active": true, "kinetic_energy": "P 89%", "motion": "bends Sn₄P₈ groups"}, {"frequency_cm-1": 250, "symmetry": "Bu (⊥ b)", "relative_intensity": 58, "raman_active": false, "kinetic_energy": "P 89%", "motion": "stretches Sn–P"}, {"frequency_cm-1": 250, "symmetry": "Au (∥ b)", "relative_intensity": 2, "raman_active": false, "kinetic_energy": "P 88%", "motion": "stretches Sn–P"}, {"frequency_cm-1": 265, "symmetry": "Ag", "relative_intensity": null, "raman_active": true, "kinetic_energy": "P 84%, Sn 15%", "motion": "stretches Sn–P"}, {"frequency_cm-1": 265, "symmetry": "Bg", "relative_intensity": null, "raman_active": true, "kinetic_energy": "P 85%", "motion": "stretches Sn–P"}, {"frequency_cm-1": 274, "symmetry": "Ag", "relative_intensity": null, "raman_active": true, "kinetic_energy": "P 86%", "motion": "stretches Sn–P antisymmetrically"}, {"frequency_cm-1": 274, "symmetry": "Bg", "relative_intensity": null, "raman_active": true, "kinetic_energy": "P 86%", "motion": "stretches Sn–P antisymmetrically"}, {"frequency_cm-1": 278, "symmetry": "Bu (⊥ b)", "relative_intensity": 55, "raman_active": false, "kinetic_energy": "P 82%, Sn 17%", "motion": "stretches Sn–P"}, {"frequency_cm-1": 279, "symmetry": "Au (∥ b)", "relative_intensity": 2, "raman_active": false, "kinetic_energy": "P 83%, Sn 16%", "motion": "stretches Sn–P"}, {"frequency_cm-1": 294, "symmetry": "Au (∥ b)", "relative_intensity": 31, "raman_active": false, "kinetic_energy": "P 86%", "motion": "stretches Sn–P"}, {"frequency_cm-1": 295, "symmetry": "Bu (⊥ b)", "relative_intensity": 68, "raman_active": false, "kinetic_energy": "P 81%, Sn 18%", "motion": "stretches Sn–P"}, {"frequency_cm-1": 296, "symmetry": "Ag", "relative_intensity": null, "raman_active": true, "kinetic_energy": "P 82%, Sn 18%", "motion": "stretches Sn–P antisymmetrically"}, {"frequency_cm-1": 299, "symmetry": "Au (∥ b)", "relative_intensity": 11, "raman_active": false, "kinetic_energy": "P 81%, Sn 19%", "motion": "stretches Sn–P"}, {"frequency_cm-1": 299, "symmetry": "Bu (⊥ b)", "relative_intensity": 66, "raman_active": false, "kinetic_energy": "P 81%, Sn 19%", "motion": "stretches Sn–P antisymmetrically"}, {"frequency_cm-1": 299, "symmetry": "Bg", "relative_intensity": null, "raman_active": true, "kinetic_energy": "P 80%, Sn 20%", "motion": "stretches Sn–P antisymmetrically"}, {"frequency_cm-1": 302, "symmetry": "Au (∥ b)", "relative_intensity": 19, "raman_active": false, "kinetic_energy": "P 84%, Sn 16%", "motion": "stretches Sn–P antisymmetrically"}, {"frequency_cm-1": 305, "symmetry": "Ag", "relative_intensity": null, "raman_active": true, "kinetic_energy": "P 94%", "motion": "stretches Sn–P symmetrically"}, {"frequency_cm-1": 305, "symmetry": "Bg", "relative_intensity": null, "raman_active": true, "kinetic_energy": "P 92%", "motion": "stretches Sn–P"}, {"frequency_cm-1": 308, "symmetry": "Ag", "relative_intensity": null, "raman_active": true, "kinetic_energy": "P 84%, Sn 15%", "motion": "stretches Sn–P"}, {"frequency_cm-1": 309, "symmetry": "Bg", "relative_intensity": null, "raman_active": true, "kinetic_energy": "P 87%", "motion": "stretches Sn–P"}, {"frequency_cm-1": 314, "symmetry": "Bu (⊥ b)", "relative_intensity": 18, "raman_active": false, "kinetic_energy": "P 88%", "motion": "stretches Sn–P"}, {"frequency_cm-1": 318, "symmetry": "Bu (⊥ b)", "relative_intensity": 3, "raman_active": false, "kinetic_energy": "P 91%", "motion": "stretches Sn–P"}, {"frequency_cm-1": 318, "symmetry": "Au (∥ b)", "relative_intensity": 0, "raman_active": false, "kinetic_energy": "P 91%", "motion": "stretches Sn–P"}, {"frequency_cm-1": 318, "symmetry": "Ag", "relative_intensity": null, "raman_active": true, "kinetic_energy": "P 90%", "motion": "stretches Sn–P symmetrically"}, {"frequency_cm-1": 321, "symmetry": "Bg", "relative_intensity": null, "raman_active": true, "kinetic_energy": "P 91%", "motion": "stretches Sn–P symmetrically"}]}, "structure": {"cell": {"a": 7.906, "b": 19.331, "c": 7.878, "beta": 112.82}, "sites": [["Ba", "4e", 0.1813, 0.1955, 0.0515], ["Ba", "4e", 0.233, 0.0614, 0.5481], ["Ba", "4e", 0.2968, 0.688, 0.9302], ["Sn", "4e", 0.2276, 0.5055, 0.5542], ["Sn", "4e", 0.3542, 0.6203, 0.413], ["P", "4e", 0.0268, 0.5571, 0.7099], ["P", "4e", 0.0694, 0.6793, 0.1989], ["P", "4e", 0.4421, 0.1897, 0.8166], ["P", "4e", 0.4688, 0.072, 0.2811]], "relaxed_in": "r²SCAN+rVV10", "starting_structure": "a measured one from the Crystallography Open Database"}, "ground_state": {"method": "r²SCAN+rVV10", "program": "dft", "energy_above_hull_meV_per_atom": 0, "magnetic_order": "none"}, "notes_on_the_results": {"notes": ["The Born charges, as means over directions and each element's atoms, are 2.80 for Ba, 2.08 for Sn and −3.14 for P. A line's dipole needn't follow from the mean Born charges, since their principal values run from 1.95 to 3.58 for Ba, from 0.86 to 3.19 for Sn and from −4.21 to −2.18 for P.", "The remaining notes are on the crystal's structure and ground state.", "At its size, the gap in r²SCAN+rVV10 is typically 20 to 40% too narrow, by our tests, and can be under half the real one."]}, "run_times": {"this_property": ["r²SCAN+rVV10 finite-difference Γ-point phonons with their ground state (36 atoms, 24 k-points): 16 min on 16 vCPUs (Intel Xeon 6975P-C).", "r²SCAN DFPT permittivity and Born charges with their ground state (36 atoms, 24 k-points, further k-points of its own for the field's response): 3.0 min on 16 vCPUs (AMD EPYC).", "Together these used 5.1 vCPU-hours."]}}